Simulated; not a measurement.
{"formula": "CsErZnSe3", "space_group": "Cmcm", "property": "relaxed structure and ground state", "method": {"name": "PBE", "program": "VASP 6.6.1", "in_general": "The crystal is relaxed with density functional theory in VASP, a plane-wave PAW code, using PBE, a GGA functional, with spin. DFT starts from a learned potential's guess (PET-MAD or PET-OMat) where that lies near the starting structure, and from the starting structure too where the guess goes far. A few collinear magnetic orders are tried wherever a moment survives, and the relaxation keeps the starting symmetry unless such an order lowers it. All this is at 0 K, for perfectly ordered crystals, without zero-point energy, spin–orbit coupling, a Hubbard U or long-range dispersion forces. VASP gives the energies, forces and stresses, and our own optimiser moves the atoms and the cell, with the stress corrected for the finite cutoff.", "caveats": ["Holding 4f in the core can leave false steps in formation energy against La and Lu, which keep it in the valence. We haven't measured them in PBE. A frozen 4f shell overstates the lanthanides' contraction. In our r²SCAN tests against measured cells, insulators' volumes were typically 2% too large with Pr or Nd and 1 to 2% too small with Dy to Tm, against 0.5% too large with Y, La or Lu.", "Our PAW files hold the 4f electrons of Er in the core, as those of a trivalent ion, so its 4f moments and levels are left out unless a method treats that shell by name."]}, "notes": ["Er is calculated as trivalent, with its 4f electrons held in the core, so their moment and levels are left out.", "Holding 4f in the core can leave false steps in formation energy against La and Lu, which keep it in the valence. We haven't measured them in PBE. A frozen 4f shell overstates the lanthanides' contraction. In our r²SCAN tests against measured cells, insulators' volumes were typically 2% too large with Pr or Nd and 1 to 2% too small with Dy to Tm, against 0.5% too large with Y, La or Lu."], "values": {"volume_Å3_per_atom": 30.85, "density_g_per_cm3": 5.4, "formation_energy_eV_per_atom": -1.423, "band_gap_eV": 2.15, "least_direct_gap_eV": 2.15, "magnetic_order_without_4f_moments": "none"}, "structure": {"cell": {"a": 4.158, "b": 16.283, "c": 10.936}, "sites": [["Cs", "4c", 0, 0.2555, 0.25], ["Er", "4a", 0, 0, 0], ["Zn", "4c", 0, 0.5367, 0.25], ["Se", "4c", 0, 0.9441, 0.25], ["Se", "8f", 0, 0.3855, 0.5582]], "relaxed_in": "PBE", "starting_structure": "a measured one from the Crystallography Open Database", "before_relaxation": {"space_group": "Cmcm", "cell": {"a": 4.117, "b": 15.816, "c": 10.857}, "sites": [["Cs", "4c", 0, 0.2589, 0.25], ["Er", "4a", 0, 0, 0], ["Zn", "4c", 0, 0.5405, 0.25], ["Se", "4c", 0, 0.9456, 0.25], ["Se", "8f", 0, 0.3819, 0.5566]]}}, "measured": ["Measured at 153 K: a = 4.117 Å, b = 15.816 Å and c = 10.857 Å (Mitchell et al., Inorganic Chemistry, 2002; COD 4317674). The relaxed volume is 4.7% larger. In the measured cell, the relaxed fractional coordinates put every atom within 0.06 Å of its measured place."], "notes_on_the_results": {"notes": ["Relaxed CsErZnSe₃: space group Cmcm, 12 atoms in the primitive cell, 30.85 Å³ per atom, 5.40 g/cm³", "Neighbours: Cs has 8 Se (2 at 3.71, 4 at 3.74 and 2 at 3.98 Å). Er has 6 Se (4 at 2.86 and 2 at 2.88 Å) [ErSe₆ octahedron, angles 87 to 93°]. Zn has 4 Se (2 at 2.45 and 2 at 2.57 Å) [ZnSe₄ tetrahedron, angles 108 to 118°]. Se1 has 2 Zn at 2.57 Å (108° apart), 2 Er at 2.88 Å and 2 Cs at 3.71 Å. Se2 has 1 Zn at 2.45 Å, 2 Er at 2.86 Å and 3 Cs (2 at 3.74 and 1 at 3.98 Å). The shortest Er–Zn distance is 3.49 Å.", "Formation energy: −1.423 eV per atom, from bcc Cs (space group Im-3m), hcp Er (space group P6_3/mmc), hcp Zn (space group P6_3/mmc) and trigonal Se (space group P3_121).", "Magnetism: no moments survive from a start with parallel spins. Er's 4f moment is left out, since its 4f electrons are held in the core.", "Band gap (PBE): 2.15 eV, direct, at Γ."]}, "run_times": {"this_calculation": ["The learned potential PET-OMat, first guess at the structure, which DFT may not use (12 atoms): 10 s on 4 vCPUs (AMD EPYC).", "VASP, PBE single point, 2 runs (12 atoms): 51 s (20 k-points, spin-polarised, light settings) and 80 s (81 k-points) on 16 vCPUs (AMD EPYC).", "The learned potential PET-OMat, finite-difference Hessian to precondition DFT's relaxation (12 atoms): 15 s on 4 vCPUs (AMD EPYC).", "VASP, PBE relaxation (12 atoms, 20 k-points, 3 steps): 1.8 min on 16 vCPUs (AMD EPYC).", "VASP, PBE single point with band energies (12 atoms, 48 k-points, bands at 53 k-points): 1.7 min on 16 vCPUs (Intel Xeon).", "Together these used 93 vCPU-minutes."]}}